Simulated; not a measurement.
{"formula": "Zr2Rh2Ge", "space_group": "C2/c", "property": "optical response and colour of a metal", "method": {"name": "r²SCAN", "program": "dft", "known_error": "In our tests on 21 metals, its reflectance near 633 nm missed the measured one by 4 percentage points in the median, but by 19 to 28 in copper, TiN and AuAl₂, and in an earlier test by 38 in VN."}, "notes": ["The spectrum is that of independent particles, without local fields or spin–orbit coupling. The free electrons' damping isn't calculated, but taken as 0.1 eV. The transitions between bands are smeared by 0.1 eV, and their lifetimes, which would smooth peaks and dips, are left out.", "A reflectance is a flat surface's at normal incidence, and the colour is that of its mirror reflection in daylight. They and ε are means over polarisations. The film is free-standing and has that mean ε, and the sunlight is AM1.5G. The sphere is far smaller than the wavelength, and a value for a range is a mean over photon energy.", "The lowest plasmon is taken as the first energy at which ε₁ rises through zero with an ε₂ under 2, or under 5 if that zero is sharp. The strongest peak of energy loss can lie far higher. Over 8 eV ε₁ often grazes zero, so the plasmon can be many eV wide, and another zero could have counted. Its energy hasn't been tested against measurement."], "structure": {"cell": {"a": 9.364, "b": 5.718, "c": 6.794, "beta": 107.37}, "sites": [["Zr", "8f", 0.1614, 0.1138, 0.1598], ["Rh", "8f", 0.1216, 0.3829, 0.471], ["Ge", "4e", 0, 0.7273, 0.25]], "relaxed_in": "r²SCAN", "starting_structure": "a calculated one from the Alexandria database"}, "values": {"unscreened_plasma_energy_of_free_electrons_eV": 2.59, "least_unscreened_plasma_energy_over_polarisations_eV": 2.2, "polarisation_of_plasmon_and_onset": "in the direction in which the crystal conducts best", "lowest_plasmon_eV": 16.52, "interband_onset_eV": null, "reflectance_percent": {"450 nm": 50, "550 nm": 52, "633 nm": 57, "650 nm": 57}, "permittivity_at_633_nm": {"ε1": 0.22, "ε2": 24}, "interband_ε2": {"0.5 eV": 74, "0.75 eV": 52, "1 eV": 42, "1.25 eV": 33, "1.5 eV": 30, "2 eV": 24, "3 eV": 17, "5 eV": 11}, "colour_CIELAB": {"L*": 78, "a*": 3, "b*": 3, "C*": 4}, "sunlight_absorbed_by_an_opaque_piece_percent": 42, "daylight_through_a_10_nm_film_percent": 22, "width_of_hyperbolic_range_eV": 0.0, "absorption_of_a_small_sphere_in_water_um2_per_um3": {"400 to 700 nm": 13, "700 to 1350 nm": 4.3}, "mean_interband_ε2_from_800_to_2500_nm": 44}, "ground_state": {"method": "r²SCAN", "program": "dft", "energy_above_hull_meV_per_atom": 80, "magnetic_order": "none"}, "notes_on_the_results": {"notes": ["The free electrons' plasma energy is 2.59 eV (3.2 at 7° from c, 2.3 along b and 2.2 nearly perpendicular to the bc plane). The plasmon is given for light polarised in the direction in which the crystal conducts best. That polarisation's ε₁ first rises through zero at 0.71 eV, but with an ε₂ of 59 that is too damped to count as a plasmon. The lowest zero that is sharp, or has little loss, is the plasmon at 16.52 eV.", "For light polarised in the direction in which the crystal conducts best, the ε₂ of the transitions between bands is already over 1 at 0.3 eV, the lowest energy that is looked at, so no onset is given. A clear window, in which it stays under 1 just above the plasmon, is looked for only where the plasmon lies under 5 eV.", "At 633 nm, by axis, ε is −1.0 + 25i at 24° from a, −0.95 + 23i along b and 2.6 + 25i at 41° from c. Depending on the polarisation, the reflectance runs from 56 to 58%, a contrast of 2 points.", "The absorption of a small sphere of it in water has no strong, clear peak between 0.5 and 5 eV, but rises to 49 μm² per μm³ by 5 eV. The sphere's plasmon needs ε₁ near −3.5 and a small ε₂.", "From 0.33 eV to 1.51 eV, ε₁ is negative for one polarisation and positive for another, and that is the widest of several such stretches. But to count as hyperbolic it has to be larger in size than ε₂ in both, and no such range is 0.05 eV wide. Within that stretch it comes nearest at 0.80 eV, where ε is −8.1 + 56i along b and 15 + 38i at 42° from a."]}, "run_times": {"this_property": ["r²SCAN single point with independent-particle optics (10 atoms, 384 k-points, 165 bands, k·p interpolation between the k-points): 65 s on 16 vCPUs (Intel Xeon)."]}}